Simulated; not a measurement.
{"fragment": "Ru(dmbd)(CO)3", "formula": "RuC9H10O3", "covered_by": "dmbd*, 2 in the cell, or 1.2 a nm²", "abbreviations": {"dmbd": "2,3-dimethylbutadiene, C6H10"}, "face": "Ru(10-15)", "about": "Part of a network of reactions for the thermal atomic layer deposition of Ru on itself. The slab was cut from the crystal at rev-vdW-DF2's lattice (a = 2.711, c = 4.276 Å), and is 7.2 Å thick, with its lowest 50% of atoms held. It has narrow (0001) terraces, between steps of both close-packed sorts. In rev-vdW-DF2's tests of this slab with Cl, CO and an adatom, a finer k-mesh than the energies' moved an energy of adsorption by up to 0.01 eV (0.6%), a wider cell (where the site was the same) by 0.01 eV (0.6%), and more held layers by 0.13 eV (7.0%), where the percentages are of those energies' mean size.", "method": "Plane-wave PAW DFT in our DFT code. rev-vdW-DF2 made the structures and vibrations, from starts that learned potentials proposed, and r²SCAN+rVV10, optB88-vdW and RPBE are single points on those structures. optB88-vdW is close kin to rev-vdW-DF2, so their agreement shows little. RPBE has no dispersion, so it binds large fragments too weakly, to the slab and to each other. A star marks what is adsorbed. Energies are electronic, with no zero-point energy unless they say so. PET-MAD ran with D3 dispersion. The slab is Ru100, with its lowest 50 atoms held, in a cell of 1.69 nm² by 27.5 Å, with a dipole correction. Its k-mesh is 2×2 shifted for structures and 2×2 shifted for energies, which are extrapolated from a Gaussian smearing of 0.2 eV. Each energy had a search for lower electronic states. rev-vdW-DF2's also tested for a magnet, and the other methods have spin only where it found one. In a bond or a structure the slab's atoms are marked (s) and the layer's (l), and z is from the slab's highest atom under the layer alone. Atoms count as bonded within 1.22 times the sum of their covalent radii plus 0.1 Å, and hollows of different stacking aren't told apart. Wavenumbers are with the slab held still, so by the reduced mass the stretch of a bond to one of its atoms is too low, by up to about half where that atom is much the lighter. The layer is held still too, so the stretch of a heavy atom's bond to one of its light atoms can be several times too low. The layer's copies are spectators, and whatever the equation names is added to them. Every structure has that same count, which stay whole on the slab but are arranged anew, and its energy is taken against the layer alone, as its own search arranged it, which needn't be the lowest way. What is added can squeeze the spectators into the rest of a small cell, which can cost more than on a wide face at this coverage. Only a metal atom that is added, bare or in a complex, may bond to spectators, and not if one of its ligands is their like. Any other bond to one counts as another species, and so as another step. Whether such a layer would form, or last at a process's temperature, isn't tested here.", "the_layer_alone_in_rev-vdW-DF2": {"copies_by_their_bonds": {"C to 1 Ru (×3); C to 2 Ru": 1, "C to 1 Ru (×2); C to 2 Ru (×2)": 1}}, "known_errors": ["Against 9 binding energies of H, O and small molecules on Ru, Rh and Ir, derived from measurements, the mean absolute error was 0.33 eV (29% of the mean size) in rev-vdW-DF2, 0.49 (43%) in r²SCAN+rVV10, 0.33 (29%) in optB88-vdW and 0.29 (25%) in RPBE. In rev-vdW-DF2, all of them were too strong. RPBE's error is mostly that of NH₃ and two alkanes, which it binds too weakly or not at all. In rev-vdW-DF2, 7 differences between them of over 0.2 eV (0.61 on average) were 25% off, and 100% had the right sign. So rev-vdW-DF2 missed our pass mark (0.2 eV and 25%, with differences under 50% off and 85% right in sign). Trends between faces are barely tested. No measured case had a halogen, a precursor or a large ligand, or was on Mo or a compound.", "In all 26 whole reactions that were checked against tabulated enthalpies (of metal halides, carbonyls and RuO₄), all four methods put the way from the gaseous precursor to the film too far uphill, by a mean 1.6 to 1.9 eV a molecule (47% to 57% of the mean size). Their spread doesn't show this error, and how it's shared among the steps is unknown.", "That check is of clean faces. Among spectators only two values were checked, water's binding among O on Ru and CO's barrier to burning among O on Rh (with 0.44 of a layer, against the measured 0.5), and the mean absolute error was 0.18 eV (20% of the mean size) in rev-vdW-DF2, 0.33 (37%) in r²SCAN+rVV10, 0.18 (21%) in optB88-vdW and 0.27 (30%) in RPBE. These are too few for a pass.", "A lower arrangement may exist. A fragment that is no step's reactant has seldom had such a start.", "Of 161 random states and tops on covered faces, a search twice as long from another seed found one lower by over 0.1 eV for 29 (18%), by 1.12 eV at most, and only a higher one for 25. It found one for 1 of the 2 that had none.", "In 14 random cases with no spin in the narrower cells, VASP's r²SCAN+rVV10 gave the saddles' heights over their two ends within 0.008 eV of this program's on average (1.0% of their mean size), and 0.04 eV at worst."], "search": "The learned potential PET-MAD relaxed 56 starts, and then 48 changes to the lowest. The starts brought the free molecule down onto the layer or into a hole in it, or took its poses from the clean face, so a lower form may lie behind a barrier. One more had DFT's state on the clean face, held while the spectators settled. Some were set aside, as it broke up (1 start). Another learned potential relaxed the lowest again. DFT relaxed 5 of the proposed structures.", "reaction": "Ru(dmbd)(CO)3(g) → Ru(dmbd)(CO)3*", "its_energy_eV": {"covered": {"rev-vdW-DF2": -4.23, "r²SCAN+rVV10": -4.76, "optB88-vdW": -4.17, "signs": "agree"}, "clean": {"rev-vdW-DF2": -4.85, "r²SCAN+rVV10": -5.6, "optB88-vdW": -4.67, "RPBE": -1.89}}, "rise_from_the_clean_face_eV": {"rev-vdW-DF2": 0.62, "r²SCAN+rVV10": 0.84, "optB88-vdW": 0.5, "signs": "agree"}, "entrance": "PET-MAD pressed the molecule through the layer onto the slab and lifted it off in several ways, and DFT relaxed only the highest point of the lowest one or two, with the height of its centre held and springs that keep its bonds from stretching far, which can raise it. A point whose layer then moved by over 0.8 Å is passed over, so the easiest way in may be lower. It lay 6.0 Å from the slab, and at -0.11 eV against the free molecule in rev-vdW-DF2. So no clear barrier over the gas was seen, but the potential may hide one further in. The layer moved by up to 0.4 Å in that relaxation, so a point further in may lie higher.", "in_rev-vdW-DF2": {"bonded": "Ru to 5 Ru; C to 2 Ru (×2); C to 1 Ru (×2); C to 3 Ru; O to 1 Ru", "bonded_on_the_clean_face": "Ru to 5 Ru; C to 2 Ru (×2); C to 1 Ru (×2); O to 1 Ru (×2)", "bonds_to_the_slab_Å": {"Ru1–Ru(s)": [2.6, 2.61, 2.66, 2.67, 2.77], "C2–Ru(s)": [2.23, 2.29], "C5–Ru(s)": [2.24], "C18–Ru(s)": [2.1], "C20–Ru(s)": [2.13, 2.26, 2.26], "O21–Ru(s)": [2.39], "C22–Ru(s)": [2.1, 2.12]}, "own_bonds_Å": {"C2–C5": 1.47, "C5–C6": 1.52, "C5–C10": 1.45, "Ru1–C11": 2.33, "C10–C11": 1.41, "C10–C14": 1.5, "Ru1–C18": 2.01, "C18–O19": 1.2, "Ru1–C20": 2.25, "C20–O21": 1.28, "Ru1–C22": 2.18, "C22–O23": 1.2}, "bader_charge_e": -1.61, "bader_charges_e": {"Ru1": 0.45, "C2": -0.26, "C5": -0.11, "C6": 0.03, "C10": 0.0, "C11": -0.15, "C14": 0.03, "C18": 0.67, "O19": -1.14, "C20": 0.3, "O21": -1.09, "C22": 0.56, "O23": -1.08}, "work_function_eV": {"the_layer_alone": 4.11, "with_it": 4.23}, "wavenumbers_cm-1": "56 71 98 105 118 123 131 141 151 155 172 182 203 204 218 225 247 272 287 292 310 323 329 332 345 366 389 412 431 443 461 474 570 655 695 713 833 891 938 969 977 983 1008 1018 1162 1183 1247 1302 1324 1348 1355 1364 1410 1419 1431 1440 1464 1659 1685 2719 2892 2925 2962 3002 3004 3006 3030 3050 3093", "to_the_nearest_spectators_Å": ["O19–H(l) 2.26", "H16–H(l) 2.32"], "structure_Å": "Ru1 0.00 0.00 0.78; C2 -4.25 -0.82 1.60; H3 -5.29 -1.15 1.74; H4 -4.09 0.24 1.91; C5 -3.26 -1.75 2.15; C6 -3.82 -3.08 2.63; H7 -3.10 -3.91 2.55; H8 -4.70 -3.37 2.03; H9 -4.13 -3.02 3.69; C10 -2.02 -1.27 2.74; C11 -1.49 0.02 2.57; H12 -2.14 0.82 2.20; H13 -0.76 0.34 3.32; C14 -1.33 -2.19 3.72; H15 -0.35 -1.78 4.01; H16 -1.18 -3.20 3.32; H17 -1.95 -2.28 4.62; C18 0.31 -1.97 1.03; O19 0.71 -2.83 1.76; C20 -0.91 2.00 0.31; O21 -1.73 2.73 0.98; C22 1.80 0.87 1.65; O23 2.15 1.07 2.78; Ru(s) 0.76 0.29 -1.68; Ru(s) -0.59 -2.00 -0.86; Ru(s) -1.89 0.42 -0.96; Ru(s) 2.66 -0.18 0.05; Ru(s) 1.32 2.20 0.05; Ru(s) -4.41 0.59 -0.19; Ru(s) -3.15 -1.77 -0.09; Ru(s) -0.58 2.67 -1.68; Ru(s) -3.17 2.80 -0.92; H(l) 2.77 -2.22 2.44; H(l) -1.04 -5.26 2.26"}, "doubts": ["Some of these results are doubtful; see the notes after them."], "notes_on_the_results": {"doubts": ["In rev-vdW-DF2 1 of 5 starts of Ru(dmbd)(CO)3* didn't stay as they were. The lowest of those became Ru(dmbd)(CO)* + 2 CO*, 0.30 eV below the given state, which may be short-lived.", "On PET-MAD 18 of 112 starts of Ru(dmbd)(CO)3* on the clean face broke up, so it may split as it lands. Its state is only the lowest that stayed whole."]}, "run_times": ["a search for a fragment's layers with the learned potential PET-MAD (180 atoms): 2,942 s on 16 vCPUs (AMD EPYC).", "anneals by molecular dynamics, and relaxations with a learned potential, and not DFT (132 atoms): 115 s on one shared H100.", "relaxations with a learned potential, and not DFT, 2 runs (132 to 155 atoms): 2 to 5 s each on one shared H100.", "rev-vdW-DF2 relaxation of a slab in our DFT code, 9 runs (132 to 155 atoms): 190 to 4,459 s each on 16 vCPUs (AMD EPYC, Intel Xeon).", "rev-vdW-DF2 single point on a slab in our DFT code, with a search for lower electronic states, 7 runs (132 to 155 atoms): 98 to 1,384 s each on 16 vCPUs (AMD EPYC, Intel Xeon).", "a search for a fragment's poses with the learned potential PET-MAD (123 atoms): 3,363 s on 16 vCPUs (Intel Xeon).", "a search for a fragment's poses among spectators with the learned potential PET-MAD (155 atoms): 3,498 s on 16 vCPUs (Intel Xeon).", "a search for spectators' places around a held fragment with the learned potential PET-MAD (155 atoms): 277 s on 16 vCPUs (Intel Xeon).", "r²SCAN+rVV10 single point on a slab in our DFT code, with a search for lower electronic states, 4 runs (132 to 155 atoms): 544 to 1,870 s each on 16 vCPUs (Intel Xeon).", "optB88-vdW single point on a slab in our DFT code, with a search for lower electronic states, 4 runs (132 to 155 atoms): 172 to 332 s each on 16 vCPUs (AMD EPYC, Intel Xeon).", "RPBE single point on a slab in our DFT code, with a search for lower electronic states, 4 runs (132 to 155 atoms): 72 to 144 s each on 16 vCPUs (AMD EPYC, Intel Xeon).", "rev-vdW-DF2 force constants of an adsorbate by finite differences in our DFT code, 4 runs (155 atoms): 1,655 to 6,012 s each on 16 vCPUs (AMD EPYC, Intel Xeon).", "rev-vdW-DF2 relaxation with a molecule's height held in our DFT code, with the learned potential PET-MAD choosing the steps, 2 runs (155 atoms): 668 to 1,818 s each on 16 vCPUs (Intel Xeon)."]}